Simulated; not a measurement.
{"material": "amorphous Nb₀.₆P₀.₄O₂.₅ on 4H-SiC", "family": "amorphous insulators on GaN and silicon carbide", "design": {"channel": "4H-SiC", "host": "Nb", "guest": "P", "share": 0.4, "nitrogen": 0}, "what": "one cell of amorphous Nb₀.₆P₀.₄O₂.₅", "formula": "Nb18O75P12", "method": "Quenched from the melt with the learned potential PET-MAD, which also gave the vibrations, and relaxed with its cell in r²SCAN (our DFT code). The gap with vibrations is from one snapshot, so its difference from the gap at rest is noisy. A gap is at Γ. It passes over one filled level for every 20 anions, and up to as many empty ones that are spread over fewer than ten atoms. The number of empty levels that are passed over is 3 in r²SCAN, 3 in HSE06, and in dielectric-dependent PBE0 3 at rest and 0 in the snapshot. So those four gaps may not all end on the same level. With no empty level passed over in each, and the same filled ones, the gaps would be 3.12, 4.19, 5.65 and 5.64 eV. Our DFT code is version 0.2.0, and VASP is version 6.6.1, in our patched build r10. PET-MAD gives forces in two ways, as the gradient of its energy and by a quicker direct prediction, which needn't agree with it. This cell was quenched with the gradient, and the glasses in the method's own check against measurements with the direct forces. The optical permittivity is from r²SCAN in VASP.", "check_against_measurements": {"summary": "Barriers for holes were compared with 18 photoemission values from three groups, mostly of simple oxides on GaN. A change of insulator within one group's values was 0.63 eV off, against 1.03 eV for predicting no change, but among the metal oxides alone it was hardly better than predicting no change. Barriers for electrons failed the same check (1.6 eV off, no better than no change), and oxynitrides, the interface's own dipole and the other properties are unchecked.", "properties": {"barrier for holes": {"bar": "missed, with an error in a change of 0.63 eV, where 0.5 was allowed and predicting no change gives 1.03", "least_change_taken_as_resolved": "0.65 eV"}}, "failed": {"barrier for electrons": "an error in a change of 1.63 eV, against a bar of 0.50 and 1.60 for predicting no change"}}, "known_limit": "Against 12 measured cases on GaN and SiC, ten of this method's conduction edges were within about 0.8 eV, as often high as low. MgO's was about 3 eV too low, and that of an oxide of Al and Ti 1.5 eV too high. So a change in the barrier for electrons between insulators was no better than predicting none.", "caveats": ["By our own rule, a cell is partly crystallised if its cations' strongest Bragg peak is over half a perfect crystal's. Glassy ones have 0.15 to 0.4 of it, and some lie between.", "The hybrid's gaps of these glasses can miss those of real films by about 2 eV either way. Silica's is 9.9 eV against a measured 8.9 (Afanas'ev and Stesmans, 2000), and MgO's barriers on GaN are 2.3 eV for holes and 0.1 for electrons, against a measured 1.2 and 2.8 (Supardan and colleagues, 2019)."], "quench_ps": 14.1, "partly_crystallised": false, "density_g_cm3": 3.155, "optical_permittivity_zz": 3.082, "gap_ev": {"r2scan": 3.574, "hse06": 4.656, "dielectric_dependent_pbe0": 6.122, "dielectric_dependent_pbe0_with_vibrations": 5.644}, "cations": {"Nb": {"anions_around": 5.444, "median_bond_angstrom": 2.001}, "P": {"anions_around": 4.0, "median_bond_angstrom": 1.529}}, "largest_force_left_ev_angstrom": 0.049, "structure_from_learned_potential": {"lattice_angstrom": [[12.114, 0.0, 0.0], [0.0, 12.114, 0.0], [0.0, 0.0, 12.114]], "sites_fractional": [["O", 0.316, 0.6477, 0.687], ["Nb", 0.1812, 0.9843, 0.7791], ["Nb", 0.9713, 0.5303, 0.2539], ["O", 0.9779, 0.4186, 0.1495], ["Nb", 0.8515, 0.735, 0.5584], ["O", 0.8007, 0.2094, 0.9554], ["O", 0.7733, 0.3325, 0.3292], ["Nb", 0.8129, 0.4543, 0.4341], ["O", 0.0373, 0.6551, 0.3519], ["O", 0.8815, 0.0072, 0.3233], ["P", 0.201, 0.1895, 0.4039], ["O", 0.1858, 0.1628, 0.0705], ["O", 0.2044, 0.6593, 0.4755], ["Nb", 0.5603, 0.1119, 0.1338], ["O", 0.7859, 0.3634, 0.5543], ["O", 0.146, 0.828, 0.3736], ["O", 0.1448, 0.1184, 0.8721], ["O", 0.8306, 0.9895, 0.7814], ["O", 0.1776, 0.2644, 0.4939], ["P", 0.1004, 0.7185, 0.4389], ["O", 0.6022, 0.4087, 0.2361], ["O", 0.8794, 0.8294, 0.2118], ["Nb", 0.4166, 0.022, 0.3836], ["O", 0.5121, 0.1021, 0.4822], ["O", 0.8725, 0.7659, 0.7097], ["O", 0.3335, 0.0073, 0.8435], ["O", 0.3443, 0.4254, 0.737], ["O", 0.3161, 0.7278, 0.2998], ["O", 0.1762, 0.8044, 0.1687], ["O", 0.9612, 0.4409, 0.3909], ["O", 0.3464, 0.4982, 0.5121], ["P", 0.5343, 0.7058, 0.8117], ["O", 0.6484, 0.9984, 0.0865], ["P", 0.5517, 0.4437, 0.3571], ["O", 0.4392, 0.2162, 0.8546], ["O", 0.6526, 0.5007, 0.4129], ["O", 0.6261, 0.9618, 0.5756], ["O", 0.4914, 0.0629, 0.687], ["P", 0.5985, 0.8487, 0.2736], ["O", 0.5772, 0.7738, 0.3686], ["Nb", 0.9967, 0.0847, 0.2436], ["O", 0.2961, 0.9352, 0.279], ["O", 0.4265, 0.1016, 0.0544], ["O", 0.4404, 0.4479, 0.9476], ["O", 0.5178, 0.5895, 0.7702], ["O", 0.4407, 0.8973, 0.4618], ["P", 0.1429, 0.2093, 0.958], ["Nb", 0.6825, 0.3671, 0.681], ["O", 0.7129, 0.9108, 0.2975], ["O", 0.4651, 0.5334, 0.3249], ["P", 0.6811, 0.2087, 0.917], ["Nb", 0.897, 0.3315, 0.0334], ["O", 0.8291, 0.5547, 0.2781], ["O", 0.2318, 0.8234, 0.7624], ["P", 0.5813, 0.0786, 0.5907], ["O", 0.6056, 0.2227, 0.0218], ["O", 0.5314, 0.9297, 0.9181], ["Nb", 0.473, 0.0641, 0.841], ["O", 0.2184, 0.3064, 0.9258], ["O", 0.7699, 0.8511, 0.9467], ["P", 0.6997, 0.3235, 0.2282], ["O", 0.5081, 0.3459, 0.4124], ["O", 0.0363, 0.9716, 0.1537], ["O", 0.0267, 0.7553, 0.5326], ["O", 0.039, 0.9207, 0.8], ["P", 0.8375, 0.8888, 0.3141], ["Nb", 0.8931, 0.873, 0.8269], ["O", 0.5881, 0.7147, 0.9259], ["O", 0.2206, 0.5026, 0.2999], ["Nb", 0.3659, 0.3547, 0.8746], ["O", 0.0986, 0.1212, 0.358], ["O", 0.4961, 0.6598, 0.5531], ["P", 0.3356, 0.7651, 0.7262], ["Nb", 0.315, 0.5759, 0.375], ["O", 0.1853, 0.0343, 0.6488], ["Nb", 0.6333, 0.8557, 0.003], ["Nb", 0.4234, 0.5221, 0.6415], ["Nb", 0.0161, 0.8019, 0.1209], ["O", 0.7589, 0.3528, 0.1231], ["O", 0.412, 0.7542, 0.8338], ["O", 0.6395, 0.1014, 0.865], ["O", 0.402, 0.8344, 0.6453], ["Nb", 0.3224, 0.1958, 0.1574], ["O", 0.5242, 0.9524, 0.2634], ["O", 0.7039, 0.7608, 0.5497], ["P", 0.2387, 0.8249, 0.2773], ["O", 0.6627, 0.3022, 0.8326], ["O", 0.9374, 0.1925, 0.1684], ["O", 0.2873, 0.0959, 0.4321], ["O", 0.8822, 0.4345, 0.9405], ["Nb", 0.5445, 0.8004, 0.555], ["O", 0.543, 0.4198, 0.6332], ["O", 0.9805, 0.8195, 0.9808], ["O", 0.0026, 0.6526, 0.1413], ["O", 0.6522, 0.1754, 0.6178], ["O", 0.6091, 0.795, 0.1591], ["O", 0.2457, 0.2389, 0.2921], ["O", 0.0277, 0.2537, 0.9709], ["O", 0.3677, 0.3193, 0.1101], ["O", 0.8621, 0.8276, 0.4183], ["O", 0.5907, 0.7787, 0.7262], ["O", 0.7381, 0.4861, 0.7285], ["O", 0.8498, 0.5896, 0.5241], ["O", 0.6546, 0.2046, 0.2293], ["O", 0.4423, 0.1356, 0.2561]]}, "structure_after_r2scan": {"lattice_angstrom": [[12.224, -0.034, 0.007], [-0.034, 11.799, 0.131], [0.007, 0.131, 11.84]], "sites_fractional": [["O", 0.3162, 0.637, 0.6932], ["Nb", 0.1825, 0.9754, 0.7601], ["Nb", 0.9712, 0.5365, 0.2412], ["O", 0.9768, 0.4251, 0.1322], ["Nb", 0.8516, 0.7381, 0.5665], ["O", 0.7927, 0.1972, 0.9644], ["O", 0.7789, 0.3299, 0.3302], ["Nb", 0.8215, 0.4562, 0.4345], ["O", 0.0404, 0.6645, 0.3402], ["O", 0.8901, 0.0271, 0.3329], ["P", 0.1989, 0.1959, 0.3893], ["O", 0.1888, 0.1239, 0.0192], ["O", 0.2035, 0.6491, 0.4706], ["Nb", 0.5592, 0.1107, 0.1417], ["O", 0.7953, 0.3628, 0.5586], ["O", 0.1569, 0.8325, 0.3756], ["O", 0.138, 0.1317, 0.8161], ["O", 0.8371, 0.0055, 0.7896], ["O", 0.2279, 0.3111, 0.4171], ["P", 0.1036, 0.7174, 0.4364], ["O", 0.6109, 0.4129, 0.2329], ["O", 0.8854, 0.8444, 0.2215], ["Nb", 0.4128, 0.0293, 0.3901], ["O", 0.5082, 0.1101, 0.4859], ["O", 0.8722, 0.7692, 0.7193], ["O", 0.3248, 0.0067, 0.8432], ["O", 0.3422, 0.4098, 0.7456], ["O", 0.3268, 0.7357, 0.3015], ["O", 0.1827, 0.8045, 0.1654], ["O", 0.967, 0.4436, 0.3827], ["O", 0.3488, 0.4897, 0.5119], ["P", 0.5321, 0.6899, 0.8243], ["O", 0.6455, 0.0002, 0.088], ["P", 0.5609, 0.4471, 0.357], ["O", 0.432, 0.2208, 0.8719], ["O", 0.6619, 0.5039, 0.4131], ["O", 0.6163, 0.9638, 0.586], ["O", 0.4841, 0.0743, 0.6939], ["P", 0.6075, 0.8601, 0.2859], ["O", 0.5846, 0.785, 0.3853], ["Nb", 0.0196, 0.1056, 0.2669], ["O", 0.3007, 0.9453, 0.2684], ["O", 0.4297, 0.0746, 0.0454], ["O", 0.4, 0.47, 0.9643], ["O", 0.5163, 0.5718, 0.7821], ["O", 0.4325, 0.8992, 0.467], ["P", 0.1304, 0.1974, 0.9243], ["Nb", 0.6851, 0.3707, 0.6814], ["O", 0.7196, 0.9266, 0.3052], ["O", 0.4747, 0.5382, 0.3244], ["P", 0.6762, 0.2076, 0.921], ["Nb", 0.9001, 0.3201, 0.0267], ["O", 0.8314, 0.5595, 0.2693], ["O", 0.2323, 0.8101, 0.7775], ["P", 0.5748, 0.0848, 0.5994], ["O", 0.598, 0.2248, 0.0265], ["O", 0.5309, 0.9207, 0.9191], ["Nb", 0.4624, 0.0657, 0.8542], ["O", 0.1884, 0.313, 0.9131], ["O", 0.7677, 0.8482, 0.9502], ["P", 0.705, 0.3234, 0.2284], ["O", 0.5187, 0.3439, 0.4123], ["O", 0.0555, 0.9793, 0.1889], ["O", 0.0311, 0.7511, 0.5325], ["O", 0.039, 0.919, 0.7798], ["P", 0.8444, 0.9076, 0.3238], ["Nb", 0.8965, 0.8832, 0.8334], ["O", 0.5882, 0.6997, 0.9396], ["O", 0.2335, 0.5113, 0.2807], ["Nb", 0.3465, 0.3561, 0.8981], ["O", 0.0806, 0.1526, 0.4155], ["O", 0.4947, 0.6546, 0.5597], ["P", 0.3359, 0.7546, 0.7383], ["Nb", 0.3214, 0.575, 0.3711], ["O", 0.2021, 0.9994, 0.6202], ["Nb", 0.6323, 0.8481, 0.007], ["Nb", 0.4205, 0.5083, 0.6467], ["Nb", 0.0215, 0.8203, 0.129], ["O", 0.7632, 0.3496, 0.1189], ["O", 0.4114, 0.738, 0.8478], ["O", 0.6309, 0.1022, 0.8664], ["O", 0.4019, 0.8309, 0.6576], ["Nb", 0.3076, 0.1486, 0.1277], ["O", 0.532, 0.9658, 0.2738], ["O", 0.7051, 0.7582, 0.5617], ["P", 0.2453, 0.8298, 0.2749], ["O", 0.6667, 0.3096, 0.8392], ["O", 0.9543, 0.2042, 0.1789], ["O", 0.281, 0.1033, 0.4329], ["O", 0.8893, 0.4154, 0.9185], ["Nb", 0.544, 0.7975, 0.5663], ["O", 0.5433, 0.4121, 0.633], ["O", 0.986, 0.8639, 0.9892], ["O", 0.9987, 0.6667, 0.1279], ["O", 0.6519, 0.1795, 0.6221], ["O", 0.6138, 0.7987, 0.1737], ["O", 0.1924, 0.1698, 0.2533], ["O", 0.0141, 0.2173, 0.9609], ["O", 0.3349, 0.2837, 0.0771], ["O", 0.864, 0.8429, 0.4319], ["O", 0.5875, 0.7678, 0.7365], ["O", 0.7311, 0.5002, 0.7203], ["O", 0.8547, 0.5905, 0.5233], ["O", 0.655, 0.202, 0.2349], ["O", 0.4255, 0.1393, 0.2462]]}, "run_times": ["r²SCAN and HSE06 on the channel's crystal in our DFT code (8 atoms): 8 s on 16 vCPUs (Intel Xeon).", "melt and quench of the insulator on the channel with PET-MAD, 10 runs (278 atoms): 861 to 1,736 s each on 16 vCPUs (AMD EPYC, Intel Xeon).", "r²SCAN relaxation of the stack in our DFT code, 10 runs (374 atoms): 336 to 1,596 s each on 16 vCPUs (AMD EPYC, Intel Xeon).", "melt, quench and vibrations of the glass with PET-MAD, on its energy's gradient, 6 runs (105 atoms): 3,586 to 3,912 s each on 4 vCPUs (AMD EPYC).", "r²SCAN relaxation of the glass in our DFT code, 6 runs (105 atoms): 313 to 820 s each on 16 vCPUs (AMD EPYC, Intel Xeon).", "levels of the glass in our DFT code, once with HSE06 and twice with dielectric-dependent PBE0, 6 runs (105 atoms): 269 to 720 s each on 16 vCPUs (AMD EPYC, Intel Xeon)."]}